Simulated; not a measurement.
{"formula": "ThBi", "space_group": "Pm-3m", "property": "a calculation that gave no result", "of": {"calculation": "magnetocrystalline anisotropy", "settings": {"functional": "r2SCAN", "self-consistent": false}}, "method": {"name": "magnetocrystalline anisotropy, for the crystal as relaxed in r²SCAN+rVV10", "program": "dft"}, "notes": ["The remaining notes are on the crystal's structure and ground state.", "A real form can lie above another if it is made at high pressure or temperature. DFT can also misrank two forms, as r²SCAN puts rutile above anatase, and hcp Co above bcc.", "r²SCAN+rVV10 can give a metal moments that are too large, or that the real one lacks, and can choose the wrong order."], "caution": "The crystal's structure or ground state is in some doubt; see the notes after the results.", "structure": {"cell": {"a": 3.933}, "sites": [["Th", "1a", 0, 0, 0], ["Bi", "1b", 0.5, 0.5, 0.5]], "relaxed_in": "r²SCAN+rVV10", "starting_structure": "a calculated one from the Materials Project"}, "ground_state": {"method": "r²SCAN+rVV10", "program": "dft", "energy_above_hull_meV_per_atom": 77, "magnetic_order": "ferromagnetic", "kind_of_order_is_decided_in_this_method": false}, "notes_on_the_results": {"notes": ["No orbital moments are given, since the spins' response to spin–orbit coupling could not be solved. By its cubic symmetry the crystal has no anisotropy of second order.", "The remaining notes are on the crystal's structure and ground state.", "Another structure of this formula, one built by analogy with a form of CeBi, in space group Fm-3m, lies 60 meV per atom below the crystal.", "The magnetic order is undecided, since the lowest states are too close to rank with confidence."]}, "run_times": {"this_calculation": ["r²SCAN single point with force-theorem magnetic anisotropy, stopped by an error, 2 runs (2 atoms, 686 k-points, spin-polarised): 9 to 13 s each on 16 vCPUs (AMD EPYC)."]}}